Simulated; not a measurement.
{"formula": "Sn5Te6", "space_group": "R-3m", "property": "electric field gradients and quadrupole couplings", "method": {"name": "r²SCAN+rVV10", "program": "dft", "known_error": "In our tests on 74 crystals, 83 quadrupole couplings of various elements lay typically 10% from the measured ones, and within 25% four times in five, though small ones can be far off."}, "notes": ["Spin–orbit coupling is left out, which can move the gradients at and beside Sn and Te. In our tests it moved some heavy elements' by next to nothing, and Bi's in Bi₂Se₃ by over half."], "caution": "Some of these results are doubtful; see the notes after them.", "structure": {"cell": {"a": 4.34, "c": 64.353}, "sites": [["Sn", "3a", 0, 0, 0], ["Sn", "6c", 0, 0, 0.2744], ["Sn", "6c", 0, 0, 0.4524], ["Te", "6c", 0, 0, 0.0855], ["Te", "6c", 0, 0, 0.1897], ["Te", "6c", 0, 0, 0.3617]], "relaxed_in": "r²SCAN+rVV10", "starting_structure": "a calculated one, made by putting other elements into a structure from the Materials Project or the Crystallography Open Database and relaxing it with the learned potential PET-OMat"}, "values": {"sites": null}, "ground_state": {"method": "r²SCAN+rVV10", "program": "dft", "energy_above_hull_meV_per_atom": 0, "magnetic_order": "none"}, "notes_on_the_results": {"notes": ["The gradients are for atoms at rest. Vzz is the tensor's principal value of largest size, in 10²¹ V/m², and η its asymmetry. A site's number counts its element's sites in the structure's order. None is given as a value, since a gradient at Sn didn't settle.", "The gradient at Sn1 didn't settle, since its Vzz of about −0.41 changes by 0.13 on a coarser mesh of k-points.", "At Sn2, Vzz = −0.93 along c and η = 0.", "At Sn3, Vzz = −1.28 along c and η = 0. A coarser mesh of k-points changes it by 9%.", "By Löwdin's projections, Sn2's p orbital along the axis of Vzz holds 0.71 electrons, and the two across it 0.69 each on average; Sn3's p orbital along the axis of Vzz holds 0.74 electrons, and the two across it 0.69 each on average. These counts move charge from anions to cations, so they compare only between sites with like neighbours, and to about 0.03 electron. In our tests an imbalance of under 0.2 electron followed the gradient poorly.", "Vzz at other sites: Te1 +1.84, Te2 −0.17, Te3 +3.18. Vzz at Te2 is unsure, since it changes much with the k-points.", "At another element's site that isn't called unsure, a coarser mesh of k-points may change the gradient by up to a quarter, or by 0.04 × 10²¹ V/m² where it is small."]}, "run_times": {"this_property": ["r²SCAN+rVV10 single point with electric field gradients, 2 runs (11 atoms): 9 s (361 k-points) and 11 s (625 k-points) on 16 vCPUs (AMD EPYC).", "r²SCAN+rVV10 single point (11 atoms, 361 k-points): 11 s on 16 vCPUs (AMD EPYC).", "Together these used 8.3 vCPU-minutes."]}}